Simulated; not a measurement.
{"formula": "Rh7Zn5B3", "space_group": "Pmma", "property": "phonon-limited electrical resistivity", "method": {"name": "Harmonic phonons and their coupling to the electrons by linear response in PBEsol, without spin–orbit coupling, and then the Boltzmann equation, whose result our own script scales to the converged plasma energy", "program": "dft", "known_error": "In our tests on 16 compounds, which were without spin–orbit coupling, it gave 0.45 to 1.6 times the measured resistivities, and typically 0.75 times."}, "notes": ["The mesh of phonons stands for a supercell 11 Å wide. The electrons' smearing of 0.4 eV, with which the phonons were calculated, can hide a weak charge-density wave. For the sums over the Fermi surface, the phonons and their coupling were interpolated onto a much denser mesh.", "The resistivity that is given without an axis is the inverse of the conductivity's mean over directions, the mean free path is a mean too, and the plasma energy a root mean square.", "In our tests on 19 superconductors, which were without spin–orbit coupling, λ in PBEsol missed the value inferred from experiment by a factor of 1.4 on average.", "It's in PBEsol since the DFT code's linear response in r²SCAN, as we've set it up, could have outlasted the time that we give a run."], "caution": "Some of these results are doubtful; see the notes after them.", "structure": {"cell": {"a": 10.998, "b": 2.835, "c": 11.675}, "sites": [["Rh", "2a", 0, 0, 0], ["Rh", "2e", 0.25, 0, 0.0243], ["Rh", "2e", 0.25, 0, 0.6836], ["Rh", "4i", 0.079, 0, 0.2205], ["Rh", "4i", 0.1254, 0, 0.464], ["Zn", "2f", 0.25, 0.5, 0.313], ["Zn", "4j", 0.0482, 0.5, 0.6347], ["Zn", "4j", 0.1295, 0.5, 0.8478], ["B", "2f", 0.25, 0.5, 0.54], ["B", "4j", 0.1177, 0.5, 0.0933]], "relaxed_in": "r²SCAN", "starting_structure": "a calculated one from the Materials Project"}, "values": {"resistivity_300K_microohm_cm": 15, "resistivity_by_axis_300K_microohm_cm": {"a": 19, "b": 8.2, "c": 45}, "resistivity_rise_300K_percent_per_K": 0.38, "resistivity_77K_microohm_cm": 2.2, "resistivity_of_8nm_wire_along_best_of_three_axes_300K_microohm_cm": 15, "current_weighted_mean_free_path_300K_nm": 12, "drude_lifetime_300K_fs": 22, "electronic_thermal_conductivity_by_wiedemann_franz_300K_W_per_m_K": 48, "plasma_energy_eV": 3.8, "plasma_energy_by_axis_eV": {"a": 3.4, "b": 5.2, "c": 2.2}, "root_mean_square_fermi_speed_1e6_m_per_s": 0.47, "states_of_both_spins_at_fermi_level_per_eV_per_atom": 0.3, "electron_phonon_coupling_lambda": 0.21, "transport_electron_phonon_coupling": 0.21, "phonon_energy_below_which_half_of_the_transport_coupling_lies_meV": 17, "phonon_energy_below_which_half_of_the_resistivity_at_77K_lies_meV": 15}, "ground_state": {"method": "r²SCAN", "program": "dft", "energy_above_hull_meV_per_atom": 0, "magnetic_order": "none"}, "notes_on_the_results": {"notes": ["The values aren't for the structure given, but for the one to which it relaxes again in PBEsol, where its volume is 1.4% smaller.", "In μΩ cm, the resistivity is 1207 times the transport coupling, λ_tr, over the square of the plasma energy in eV, times 0.92 for how fully 300 K excites the phonons, and times 0.96 for the rest: the current favours the states that scatter least, and the bands change within kT of the Fermi level. The rise with temperature and the value at 77 K are by Ziman's formula, which at 77 K lay 10 to 80% above the full Boltzmann equation in our tests.", "The wire is a square one along b, the best of three directions at right angles, whose walls scatter every electron diffusely. Wires in other directions may differ: in our two tests on cubic metals, they gave up to 7% more in NiAl, and about twice as much in ReO₃.", "The mean free path isn't scaled to the converged plasma energy, and its convergence with the mesh for the Fermi surface wasn't checked. With an eighth of the points on the mesh for the Fermi surface, the resistivity comes out within 1%, and the wire's differs by under 1%. The full mesh's density of states is within 3% of the converged one. The phonons' own mesh wasn't refined. At q = (0, 0, 0.5), q = (0, 0.5, 0.5), q = (0.5, 0, 0), q = (0.5, 0, 0.5), q = (0.5, 0.5, 0) and q = (0.5, 0.5, 0.5) in the reciprocal axes of the cell that is given, where a distortion would double the primitive cell, the phonons are merely interpolated, so an instability there could be missed."]}, "run_times": {"this_property": ["PBEsol single point (30 atoms, 28 k-points): 24 s on 4 vCPUs (Intel Xeon).", "PBEsol single point (30 atoms, 288 k-points): 35 s on 16 vCPUs (Intel Xeon).", "PBEsol relaxation (30 atoms, 126 k-points, 6 steps): 57 s on 16 vCPUs (Intel Xeon).", "PBEsol DFPT electron–phonon coupling with its ground state, Boltzmann resistivity and Eliashberg equations (30 atoms, 108 k-points, 4-point q-mesh, 2,048-point fine k- and q-mesh): 7.6 h on 60 vCPUs (Intel Xeon).", "Together these used 454 vCPU-hours."]}}